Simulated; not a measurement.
{"formula": "NaAl11O17", "space_group": "P6_3/mmc", "property": "relaxed structure and ground state", "method": {"name": "r²SCAN0", "program": "dft", "in_general": "The crystal is relaxed with density functional theory in a plane-wave PAW code, using r²SCAN0, a hybrid of r²SCAN with a quarter of exact exchange, with spin. DFT starts from a learned potential's guess (PET-MAD or PET-OMat) where that lies near the starting structure, and from the starting structure too where the guess goes far. A few collinear magnetic orders are tried wherever a moment survives, and the relaxation keeps the starting symmetry unless such an order lowers it. All this is at 0 K, for perfectly ordered crystals, without zero-point energy, spin–orbit coupling, a Hubbard U or long-range dispersion forces. Here r²SCAN relaxes each crystal first and searches its magnetic orders. r²SCAN0 then relaxes it again on a coarser k-mesh, and its energy is corrected to the usual mesh by the change that r²SCAN shows between the two. In HSE06, where we tested it, that leaves an error of about 2 meV per atom in an insulator, and up to 20 in a metal. Where both functionals give a crystal no moments and a gap of over 0.15 eV, and r²SCAN shows that the coarser mesh displaces its structure, that is corrected in the same way.", "caveats": ["Real β-alumina has extra Na and O, disordered in its conducting planes. This is the ideal NaAl₁₁O₁₇."]}, "values": {"volume_Å3_per_atom": 10.36, "density_g_per_cm3": 3.27, "formation_energy_eV_per_atom": -3.301, "band_gap_eV": 7.78, "least_direct_gap_eV": 7.78, "magnetic_order": "none"}, "structure": {"cell": {"a": 5.56, "c": 22.452}, "sites": [["Na", "2c", "1/3", "2/3", 0.25], ["Al", "2a", 0, 0, 0], ["Al", "4f", "1/3", "2/3", 0.5249], ["Al", "4f", "1/3", "2/3", 0.6754], ["Al", "12k", 0.1675, 0.335, 0.1066], ["O", "2d", "1/3", "2/3", 0.75], ["O", "4e", 0, 0, 0.1412], ["O", "4f", "1/3", "2/3", 0.0552], ["O", "12k", 0.1571, 0.3142, 0.5497], ["O", "12k", 0.4969, 0.9938, 0.1457]], "relaxed_in": "r²SCAN0", "starting_structure": "a calculated one from the Materials Project", "before_relaxation": {"space_group": "P6_3/mmc", "cell": {"a": 5.591, "c": 22.546}, "sites": [["Na", "2c", "1/3", "2/3", 0.25], ["Al", "2a", 0, 0, 0], ["Al", "4f", "1/3", "2/3", 0.525], ["Al", "4f", "1/3", "2/3", 0.6754], ["Al", "12k", 0.1675, 0.335, 0.1068], ["O", "2d", "1/3", "2/3", 0.75], ["O", "4e", 0, 0, 0.1415], ["O", "4f", "1/3", "2/3", 0.0554], ["O", "12k", 0.1571, 0.3142, 0.5499], ["O", "12k", 0.4968, 0.9936, 0.1459]]}}, "notes_on_the_results": {"notes": ["Relaxed NaAl₁₁O₁₇: space group P6_3/mmc, 58 atoms in the primitive cell, 10.36 Å³ per atom, 3.27 g/cm³", "Neighbours: Na has 9 O (6 at 2.82 and 3 at 3.21 Å). Al1 and Al4 have 6 O at 1.79 to 2.02 Å [AlO₆ octahedron, uneven bonds, angles 81 to 101°]. Al2 has 4 O (3 at 1.79 and 1 at 1.80 Å) [AlO₄ tetrahedron]. Al3 has 4 O (1 at 1.67 and 3 at 1.77 Å) [AlO₄ tetrahedron]. O1 has 2 Al at 1.67 Å (180° apart) and 3 Na at 3.21 Å. O2 has 3 Al at 1.79 Å. O3 and O4 have 4 Al at 1.79 to 2.02 Å. O5 has 3 Al (1 at 1.77 and 2 at 1.81 Å) and 1 Na at 2.82 Å. The shortest Al–Al distance is 2.77 Å and Na–Al 3.59 Å.", "Formation energy: −3.301 eV per atom, from bcc Na (space group Im-3m), fcc Al (space group Fm-3m) and O₂ molecules.", "Magnetism: no moments.", "r²SCAN had relaxed the crystal to 10.56 Å³ per atom.", "Band gap (r²SCAN0): 7.78 eV, direct, at Γ. On this structure r²SCAN's gap is 5.57 eV, and direct."]}, "run_times": {"this_calculation": ["The learned potential PET-MAD, first guess at the structure, which DFT may not use (58 atoms): 25 s on 4 vCPUs (AMD EPYC).", "r²SCAN single point, 2 runs (58 atoms): 6 s (16 k-points, spin-polarised) and 9 s (98 k-points) on 16 vCPUs (AMD EPYC).", "r²SCAN single point (58 atoms, 9 k-points): 8 s on 4 vCPUs (AMD EPYC).", "r²SCAN relaxation, 2 runs (58 atoms): 11 s (16 k-points, 6 steps) and 17 s (98 k-points, 2 steps) on 16 vCPUs (Intel Xeon).", "r²SCAN0 relaxation (58 atoms, 9 k-points, 6 steps): 57 s on 16 vCPUs (AMD EPYC).", "r²SCAN single point with band energies, 2 runs (58 atoms, 16 k-points): 10 s (bands at 11 k-points) and 11 s (bands at 24 k-points) on 16 vCPUs.", "r²SCAN0 single point with band energies (58 atoms, 16 k-points, bands at 2 k-points): 64 s on 16 vCPUs (Intel Xeon).", "Together these used 52 vCPU-minutes."]}}